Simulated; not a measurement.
{"material": "ZrGe on 6H-SiC(0001)", "family": "contacts to silicon carbide", "design": {"semiconductor": "6H-SiC", "face": "(0001)", "contact": "ZrGe"}, "name": "ZrGe on 6H-SiC(0001)", "semiconductor": "6H-SiC", "semiconductor_face": "(0001)", "contact": "ZrGe", "contact_structure": "FeB type", "contact_space_group": "Pnma", "spin": "none, so any magnetic order is left out", "terminating_element": null, "segregated_element": null, "method": "Periodic cells of alternating semiconductor and contact, each with two interfaces and its own orientation of the contact, which takes the strain. The learned potential PET-MAD chose each cell's endings and arrangement. Our DFT code then relaxed all but the semiconductor's middle in r²SCAN (PAW, 480 eV). A barrier joins r²SCAN's Fermi level to the bulk's HSE06 band edges through the electrostatic potential in that middle, with spin–orbit coupling in the valence edge. It is the named face's, and the interface energy is the mean of that face's and the opposite one's. The interface energy is against the bulk semiconductor and the strained contact, whose strain energy is the learned potential's, at the chemical potentials given, which are in the middle of any range that is left free, and against the pure element for any added atoms. That with no reservoir has each cell at the potentials that favour it least, of those that the two crystals allow. A relaxation has settled once its forces are under 0.12 eV/Å and the next step promises under 0.03 eV, or once they are under 0.35 eV/Å and two steps have gained under 0.03 eV.", "check_against_measurements": {"summary": "This method failed its comparison with measurements on such contacts. Against 8 published barriers of cleanly laid or reacted contacts on bare 6H-SiC, it was 0.39 eV off (root mean square), and 0.18 eV too high on average. Seven more, on oxygen-covered 3C-SiC, were 0.71 eV too low. Over all 15, the difference between two contacts was 0.51 eV off, which is worse than the 0.41 eV of predicting none, and had the right sign in only 12 of 23 pairs that differ by 0.2 eV or more. Most compounds, and interface energies, are unchecked. The calculated gaps are 0.11 to 0.14 eV under the measured ones in Hara's thesis (Kyoto University). So these values are this method's, and aren't known to be a real contact's.", "properties": {}}, "notes": ["on this polar face the barrier is rough, as the potential's slope in the semiconductor's middle is followed in a straight line to the face", "every interface is clean and at 0 K; the search lets the outer 3 to 4 Å of each crystal mix, which for a reactive metal can take up most or all of the contact, as that may be only 11 Å thick", "the search is short and can miss the lowest arrangement, and the barriers have no image lowering or band bending", "the k-mesh is shifted to leave out the zone's centre, so states at a band's very edge aren't sampled; a negative barrier means that the Fermi level lies in the band, and its size is rough", "VASP supplied the band edges' small steps from the k-mesh to the true extrema, and the spin–orbit shift", "the search could add or remove outer atoms, so the element that meets the contact needn't be the one that usually ends this face"], "electron_barrier_eV": 0.98, "hole_barrier_eV": 1.93, "hse06_band_gap_eV": 2.91, "interface_energy_J_per_m2": 1.91, "interface_energy_with_no_reservoir_J_per_m2": 2.47, "values_are": "means over the cells", "cells_without_a_result": 0, "barrier_standard_error_eV": 0.19, "barrier_standard_error_is": "from the 0.27 eV by which such a contact's cells usually scatter", "chemical_potentials_against_the_elements_eV": {"Si": -0.36, "C": -0.36, "Zr": -0.88, "Ge": -0.88}, "cells": [{"contact_face": "(100)", "contact_strains_percent": [4.9, -1.5], "area_angstrom2": 65.6, "formula": "C72Ge18Si73Zr24", "electron_barrier_eV": 0.95, "hole_barrier_eV": 1.96, "interface_energy_J_per_m2": 1.78, "rough_electron_barrier_at_the_opposite_face_eV": 0.96, "k_mesh": [6, 2, 1], "largest_force_eV_per_angstrom": 0.08, "relaxation_settled": true, "thickest_mixed_layer_angstrom": 0.0, "contact_atoms": 42, "contact_atoms_over_3.6_angstrom_from_the_semiconductors": 29, "structure_from_the_learned_potential": {"lattice_angstrom": [[0.0, 5.329, 0.0], [-12.307, 0.0, 0.0], [1.547, 1.394, 35.568]], "species": ["Ge", "Ge", "Ge", "Ge", "Ge", "Ge", "Zr", "Zr", "Zr", "Zr", "Zr", "Zr", "C", "C", "C", "C", "C", "C", "C", "C", "Si", "Si", "Si", "Si", "Si", "Si", "Si", "Si", "C", "C", "C", "C", "C", "C", "C", "C", "Si", "Si", "Si", "Si", "Si", "Si", "Si", "Si", "C", "C", "C", "C", "C", "C", "C", "C", "Si", "Si", "Si", "Si", "Si", "Si", "Si", "Si", "C", "C", "C", "C", "C", "C", "C", "C", "Si", "Si", "Si", "Si", "Si", "Si", "Si", "Si", "C", "C", "C", "C", "C", "C", "C", "C", "Si", "Si", "Si", "Si", "Si", "Si", "Si", "Si", "C", "C", "C", "C", "C", "C", "C", "C", "Si", "Si", "Si", "Si", "Si", "Si", "Si", "Si", "C", "C", "C", "C", "C", "C", "C", "C", "Si", "Si", "Si", "Si", "Si", "Si", "Si", "Si", "C", "C", "C", "C", "C", "C", "C", "C", "Si", "Si", "Si", "Si", "Si", "Si", "Si", "Si", "C", "C", "C", "C", "C", "C", "C", "C", "Si", "Si", "Si", "Si", "Si", "Si", "Si", "Si", "Si", "Zr", "Zr", "Zr", "Zr", "Zr", "Zr", "Ge", "Ge", "Ge", "Ge", "Ge", "Ge", "Zr", "Zr", "Zr", "Zr", "Zr", "Zr", "Ge", "Ge", "Ge", "Ge", "Ge", "Ge", "Zr", "Zr", "Zr", "Zr", "Zr", "Zr"], "cartesian_positions_angstrom": [[-5.016, 4.218, -14.344], [-1.154, 4.218, -14.347], [-9.241, 4.38, -13.941], [-3.082, 2.365, -13.982], [-7.041, 2.393, -13.671], [-11.435, 2.395, -13.677], [-11.656, 5.165, -12.447], [-6.833, 5.152, -12.452], [-3.083, 5.304, -12.46], [-9.242, 2.159, -12.12], [-4.815, 2.656, -12.013], [-1.345, 2.655, -12.015], [-3.079, 3.601, -10.497], [-4.631, 0.91, -10.476], [-1.525, 0.909, -10.478], [-7.756, 0.828, -10.416], [-10.706, 0.829, -10.416], [-6.17, 3.598, -10.416], [-12.293, 3.599, -10.415], [-9.229, 3.427, -10.272], [-12.22, 1.763, -9.796], [-6.243, 1.761, -9.795], [-1.523, 4.501, -9.785], [-4.634, 4.502, -9.785], [-3.078, 1.794, -9.8], [-10.726, 4.382, -9.746], [-7.735, 4.381, -9.743], [-9.23, 1.666, -9.59], [-12.306, 1.779, -7.9], [-6.156, 1.778, -7.9], [-3.077, 1.795, -7.911], [-4.609, 4.457, -7.894], [-1.547, 4.457, -7.895], [-7.691, 4.431, -7.847], [-10.771, 4.431, -7.849], [-9.231, 1.741, -7.761], [-1.537, 2.677, -7.266], [-4.618, 2.677, -7.266], [-3.078, 0.014, -7.253], [-6.154, 0.002, -7.243], [-12.308, 0.002, -7.244], [-10.78, 2.66, -7.21], [-7.682, 2.66, -7.209], [-9.232, 5.29, -7.184], [-9.231, -0.016, -5.312], [-10.777, 2.66, -5.331], [-6.151, 5.332, -5.351], [-7.686, 2.66, -5.33], [-3.078, 5.337, -5.362], [-4.615, 2.669, -5.368], [-0.005, 0.003, -5.352], [-1.541, 2.669, -5.368], [-10.777, 4.437, -4.709], [-0.009, 1.776, -4.717], [-7.685, 4.437, -4.709], [-9.231, 1.771, -4.712], [-4.612, 4.444, -4.725], [-6.146, 1.776, -4.717], [-1.542, 4.444, -4.725], [-3.078, 1.782, -4.727], [-10.768, 4.441, -2.831], [0.0, 1.776, -2.831], [-7.692, 4.441, -2.831], [-9.23, 1.776, -2.831], [-4.615, 4.441, -2.831], [-6.153, 1.776, -2.831], [-1.538, 4.441, -2.831], [-3.077, 1.776, -2.831], [0.0, 3.553, -2.204], [-1.538, 0.888, -2.204], [-9.23, 3.553, -2.204], [-10.768, 0.888, -2.204], [-6.153, 3.553, -2.204], [-7.692, 0.888, -2.204], [-3.077, 3.553, -2.204], [-4.615, 0.888, -2.204], [0.0, 3.553, -0.317], [-1.538, 0.888, -0.317], [-9.23, 3.553, -0.317], [-10.768, 0.888, -0.317], [-6.153, 3.553, -0.317], [-7.692, 0.888, -0.317], [-3.077, 3.553, -0.317], [-4.615, 0.888, -0.317], [-9.23, 0.0, 0.314], [-10.768, 2.664, 0.314], [-6.153, 5.329, 0.314], [-7.692, 2.664, 0.314], [-3.077, 5.329, 0.314], [-4.615, 2.664, 0.314], [0.0, 0.0, 0.314], [-1.538, 2.664, 0.314], [-9.23, 0.0, 2.206], [-10.768, 2.664, 2.206], [-6.153, 5.329, 2.206], [-7.692, 2.664, 2.206], [-3.077, 5.329, 2.206], [-4.615, 2.664, 2.206], [0.0, 0.0, 2.206], [-1.538, 2.664, 2.206], [0.0, 3.553, 2.831], [-1.538, 0.888, 2.831], [-9.23, 3.553, 2.831], [-10.768, 0.888, 2.831], [-6.153, 3.553, 2.831], [-7.692, 0.888, 2.831], [-3.077, 3.553, 2.831], [-4.615, 0.888, 2.831], [0.01, 3.561, 4.714], [-1.538, 0.898, 4.706], [-9.222, 3.549, 4.74], [-10.755, 0.889, 4.722], [-6.161, 3.55, 4.74], [-7.691, 0.882, 4.741], [-3.085, 3.56, 4.714], [-4.628, 0.889, 4.722], [-10.755, 4.444, 5.35], [0.009, 1.78, 5.317], [-7.692, 4.441, 5.387], [-9.222, 1.772, 5.371], [-4.627, 4.444, 5.35], [-6.16, 1.773, 5.371], [-1.538, 4.448, 5.313], [-3.085, 1.78, 5.318], [-1.539, 4.448, 7.187], [-3.088, 1.777, 7.194], [-12.297, 1.778, 7.193], [-10.752, 4.443, 7.25], [-4.631, 4.444, 7.252], [-6.16, 1.774, 7.287], [-9.224, 1.773, 7.287], [-7.691, 4.448, 7.318], [-1.539, 2.659, 7.774], [-12.305, 5.333, 7.806], [-3.078, 5.333, 7.811], [-4.606, 2.664, 7.857], [-10.778, 2.663, 7.856], [-7.692, 2.668, 7.93], [-9.238, 0.007, 7.948], [-6.145, 0.007, 7.949], [-1.541, 2.624, 9.634], [-0.012, 5.313, 9.691], [-3.066, 5.313, 9.7], [-4.581, 2.651, 9.755], [-10.809, 2.65, 9.755], [-7.694, 2.682, 9.861], [-6.13, 0.02, 9.899], [-9.258, 0.02, 9.899], [-1.536, 4.39, 10.2], [-0.049, 1.742, 10.358], [-3.034, 1.745, 10.357], [-10.857, 4.394, 10.414], [-4.529, 4.393, 10.419], [-6.11, 1.853, 10.495], [-9.278, 1.854, 10.494], [-7.692, 4.45, 10.502], [-1.536, 3.133, 12.346], [-9.494, 0.045, 12.479], [-5.888, 0.047, 12.481], [-1.555, 0.419, 12.592], [-11.275, 2.792, 12.938], [-4.097, 2.797, 12.951], [-7.689, 2.739, 12.896], [-11.622, 0.289, 14.201], [-3.768, 0.292, 14.216], [-7.693, 0.325, 14.412], [-1.542, 3.851, 14.729], [-9.585, 3.844, 14.87], [-5.802, 3.842, 14.873], [-5.684, 1.338, 15.886], [-9.706, 1.338, 15.882], [-1.536, 1.282, 15.691], [-3.634, 3.991, 16.713], [-7.693, 4.033, 16.914], [-11.754, 3.992, 16.708], [-3.602, 1.216, 17.682], [-7.692, 1.27, 17.844], [-11.778, 1.214, 17.682], [-5.644, 2.902, 18.4], [-9.742, 2.903, 18.395], [-1.538, 2.848, 18.233], [-5.672, 0.125, 19.44], [-9.711, 0.127, 19.437], [-1.54, 0.099, 19.182], [-3.586, 2.77, 20.191], [-7.694, 2.83, 20.328], [-11.796, 2.77, 20.188]]}, "structure_relaxed_in_r2scan": {"lattice_angstrom": [[0.0, 5.329, 0.0], [-12.307, 0.0, 0.0], [1.54, 1.456, 35.615]], "species": ["Ge", "Ge", "Ge", "Ge", "Ge", "Ge", "Zr", "Zr", "Zr", "Zr", "Zr", "Zr", "C", "C", "C", "C", "C", "C", "C", "C", "Si", "Si", "Si", "Si", "Si", "Si", "Si", "Si", "C", "C", "C", "C", "C", "C", "C", "C", "Si", "Si", "Si", "Si", "Si", "Si", "Si", "Si", "C", "C", "C", "C", "C", "C", "C", "C", "Si", "Si", "Si", "Si", "Si", "Si", "Si", "Si", "C", "C", "C", "C", "C", "C", "C", "C", "Si", "Si", "Si", "Si", "Si", "Si", "Si", "Si", "C", "C", "C", "C", "C", "C", "C", "C", "Si", "Si", "Si", "Si", "Si", "Si", "Si", "Si", "C", "C", "C", "C", "C", "C", "C", "C", "Si", "Si", "Si", "Si", "Si", "Si", "Si", "Si", "C", "C", "C", "C", "C", "C", "C", "C", "Si", "Si", "Si", "Si", "Si", "Si", "Si", "Si", "C", "C", "C", "C", "C", "C", "C", "C", "Si", "Si", "Si", "Si", "Si", "Si", "Si", "Si", "C", "C", "C", "C", "C", "C", "C", "C", "Si", "Si", "Si", "Si", "Si", "Si", "Si", "Si", "Si", "Zr", "Zr", "Zr", "Zr", "Zr", "Zr", "Ge", "Ge", "Ge", "Ge", "Ge", "Ge", "Zr", "Zr", "Zr", "Zr", "Zr", "Zr", "Ge", "Ge", "Ge", "Ge", "Ge", "Ge", "Zr", "Zr", "Zr", "Zr", "Zr", "Zr"], "cartesian_positions_angstrom": [[-5.065, 4.234, -14.35], [-1.091, 4.235, -14.35], [-9.231, 4.228, -14.113], [-3.08, 2.452, -13.966], [-7.061, 2.304, -13.715], [-11.398, 2.311, -13.706], [-11.457, 5.024, -12.507], [-7.005, 5.019, -12.508], [-3.079, 5.262, -12.487], [-9.223, 2.054, -12.125], [-4.853, 2.627, -12.013], [-1.309, 2.629, -12.011], [-3.079, 3.58, -10.491], [-4.618, 0.908, -10.45], [-1.538, 0.909, -10.451], [-7.753, 0.845, -10.422], [-10.708, 0.846, -10.423], [-6.18, 3.591, -10.41], [-12.283, 3.592, -10.412], [-9.231, 3.457, -10.288], [-12.222, 1.756, -9.793], [-6.24, 1.755, -9.791], [-1.518, 4.492, -9.8], [-4.638, 4.491, -9.799], [-3.079, 1.785, -9.794], [-10.721, 4.403, -9.749], [-7.741, 4.403, -9.748], [-9.232, 1.705, -9.609], [-12.303, 1.781, -7.892], [-6.158, 1.781, -7.89], [-3.078, 1.798, -7.896], [-4.609, 4.456, -7.897], [-1.546, 4.456, -7.898], [-7.693, 4.439, -7.846], [-10.769, 4.439, -7.847], [-9.231, 1.752, -7.775], [-1.537, 2.679, -7.266], [-4.618, 2.679, -7.266], [-3.077, 0.014, -7.259], [-6.153, 0.003, -7.248], [-12.309, 0.003, -7.249], [-10.778, 2.668, -7.217], [-7.684, 2.668, -7.216], [-9.231, 5.304, -7.194], [-9.23, -0.01, -5.315], [-10.774, 2.663, -5.33], [-6.15, 5.333, -5.349], [-7.687, 2.663, -5.33], [-3.077, 5.337, -5.358], [-4.616, 2.671, -5.36], [-0.004, 0.004, -5.349], [-1.538, 2.671, -5.361], [-10.775, 4.44, -4.712], [-0.006, 1.778, -4.72], [-7.686, 4.44, -4.712], [-9.23, 1.774, -4.714], [-4.613, 4.445, -4.726], [-6.148, 1.778, -4.72], [-1.541, 4.445, -4.726], [-3.077, 1.783, -4.729], [-10.768, 4.441, -2.831], [0.0, 1.776, -2.831], [-7.692, 4.441, -2.831], [-9.23, 1.776, -2.831], [-4.615, 4.441, -2.831], [-6.153, 1.776, -2.831], [-1.538, 4.441, -2.831], [-3.077, 1.776, -2.831], [0.0, 3.553, -2.204], [-1.538, 0.888, -2.204], [-9.23, 3.553, -2.204], [-10.768, 0.888, -2.204], [-6.153, 3.553, -2.204], [-7.692, 0.888, -2.204], [-3.077, 3.553, -2.204], [-4.615, 0.888, -2.204], [0.0, 3.553, -0.317], [-1.538, 0.888, -0.317], [-9.23, 3.553, -0.317], [-10.768, 0.888, -0.317], [-6.153, 3.553, -0.317], [-7.692, 0.888, -0.317], [-3.077, 3.553, -0.317], [-4.615, 0.888, -0.317], [-9.23, 0.0, 0.314], [-10.768, 2.664, 0.314], [-6.153, 5.329, 0.314], [-7.692, 2.664, 0.314], [-3.077, 5.329, 0.314], [-4.615, 2.664, 0.314], [0.0, 0.0, 0.314], [-1.538, 2.664, 0.314], [-9.23, 0.0, 2.206], [-10.768, 2.664, 2.206], [-6.153, 5.329, 2.206], [-7.692, 2.664, 2.206], [-3.077, 5.329, 2.206], [-4.615, 2.664, 2.206], [0.0, 0.0, 2.206], [-1.538, 2.664, 2.206], [0.0, 3.553, 2.831], [-1.538, 0.888, 2.831], [-9.23, 3.553, 2.831], [-10.768, 0.888, 2.831], [-6.153, 3.553, 2.831], [-7.692, 0.888, 2.831], [-3.077, 3.553, 2.831], [-4.615, 0.888, 2.831], [0.008, 3.555, 4.711], [-1.538, 0.889, 4.704], [-9.22, 3.549, 4.73], [-10.76, 0.887, 4.715], [-6.163, 3.549, 4.731], [-7.692, 0.883, 4.727], [-3.085, 3.555, 4.711], [-4.623, 0.887, 4.715], [-10.755, 4.442, 5.347], [0.004, 1.775, 5.326], [-7.692, 4.445, 5.381], [-9.224, 1.77, 5.362], [-4.628, 4.442, 5.347], [-6.16, 1.77, 5.362], [-1.538, 4.44, 5.323], [-3.08, 1.775, 5.326], [-1.539, 4.433, 7.193], [-3.079, 1.77, 7.197], [-12.304, 1.77, 7.196], [-10.751, 4.441, 7.233], [-4.633, 4.44, 7.233], [-6.161, 1.771, 7.262], [-9.222, 1.771, 7.262], [-7.691, 4.455, 7.304], [-1.538, 2.648, 7.818], [-12.304, 5.32, 7.817], [-3.08, 5.32, 7.817], [-4.608, 2.657, 7.844], [-10.776, 2.658, 7.844], [-7.692, 2.674, 7.906], [-9.24, 0.01, 7.944], [-6.143, 0.01, 7.944], [-1.538, 2.618, 9.687], [0.001, 5.293, 9.687], [-3.078, 5.293, 9.687], [-4.595, 2.634, 9.714], [-10.788, 2.634, 9.713], [-7.692, 2.694, 9.803], [-6.122, 0.021, 9.897], [-9.262, 0.021, 9.897], [-1.538, 4.408, 10.26], [-0.004, 1.718, 10.403], [-3.072, 1.718, 10.402], [-10.857, 4.356, 10.406], [-4.527, 4.356, 10.406], [-6.132, 1.878, 10.495], [-9.252, 1.878, 10.495], [-7.692, 4.446, 10.504], [-1.538, 3.211, 12.43], [-9.519, 0.069, 12.456], [-5.865, 0.069, 12.456], [-1.539, 0.508, 12.661], [-11.34, 2.846, 13.047], [-4.044, 2.845, 13.045], [-7.692, 2.781, 13.06], [-11.602, 0.289, 14.253], [-3.782, 0.288, 14.253], [-7.692, 0.264, 14.389], [-1.538, 3.89, 14.791], [-9.6, 3.855, 14.91], [-5.783, 3.855, 14.911], [-5.7, 1.332, 15.914], [-9.684, 1.332, 15.914], [-1.539, 1.301, 15.764], [-3.634, 3.998, 16.713], [-7.692, 3.992, 16.9], [-11.748, 4.0, 16.713], [-3.612, 1.228, 17.72], [-7.692, 1.23, 17.867], [-11.771, 1.23, 17.72], [-5.626, 2.895, 18.406], [-9.758, 2.896, 18.406], [-1.537, 2.954, 18.271], [-5.659, 0.129, 19.452], [-9.726, 0.129, 19.453], [-1.538, 0.201, 19.258], [-3.563, 2.846, 20.211], [-7.694, 2.842, 20.324], [-11.818, 2.849, 20.214]]}}, {"contact_face": "(001)", "contact_strains_percent": [4.0, -0.8], "area_angstrom2": 57.4, "formula": "C63Ge22Si64Zr25", "electron_barrier_eV": 1.02, "hole_barrier_eV": 1.89, "interface_energy_J_per_m2": 2.05, "rough_electron_barrier_at_the_opposite_face_eV": 0.91, "k_mesh": [4, 4, 1], "largest_force_eV_per_angstrom": 0.094, "relaxation_settled": true, "thickest_mixed_layer_angstrom": 0.1, "contact_atoms": 47, "contact_atoms_over_3.6_angstrom_from_the_semiconductors": 32, "structure_from_the_learned_potential": {"lattice_angstrom": [[-1.538, 7.993, 0.0], [-6.153, -5.329, 0.0], [0.229, -1.679, 39.096]], "species": ["Zr", "Ge", "Zr", "Ge", "Ge", "Ge", "Zr", "Zr", "Zr", "Zr", "Si", "Zr", "C", "C", "C", "C", "C", "C", "C", "Si", "Si", "Si", "Si", "Si", "Si", "Si", "C", "C", "C", "C", "C", "C", "C", "Si", "Si", "Si", "Si", "Si", "Si", "Si", "C", "C", "C", "C", "C", "C", "C", "Si", "Si", "Si", "Si", "Si", "Si", "Si", "C", "C", "C", "C", "C", "C", "C", "Si", "Si", "Si", "Si", "Si", "Si", "Si", "C", "C", "C", "C", "C", "C", "C", "Si", "Si", "Si", "Si", "Si", "Si", "Si", "C", "C", "C", "C", "C", "C", "C", "Si", "Si", "Si", "Si", "Si", "Si", "Si", "C", "C", "C", "C", "C", "C", "C", "Si", "Si", "Si", "Si", "Si", "Si", "Si", "C", "C", "C", "C", "C", "C", "C", "Si", "Si", "Si", "Si", "Si", "Si", "Si", "C", "C", "C", "C", "C", "C", "C", "Si", "Si", "Si", "Si", "Si", "Si", "Si", "Zr", "Zr", "Ge", "Ge", "Ge", "Ge", "Zr", "Zr", "Zr", "Zr", "Ge", "Ge", "Ge", "Ge", "Zr", "Zr", "Zr", "Zr", "Ge", "Ge", "Ge", "Ge", "Zr", "Zr", "Zr", "Zr", "Ge", "Ge", "Ge", "Ge", "Zr", "Zr", "Zr", "Zr", "Ge", "Ge"], "cartesian_positions_angstrom": [[-6.698, 1.756, -14.894], [-1.888, 4.497, -14.731], [-5.781, -2.374, -14.723], [-1.297, 0.715, -14.503], [-4.493, 1.887, -13.229], [-2.66, 6.176, -13.17], [-4.626, 4.459, -12.44], [-1.948, 2.711, -12.344], [-3.167, -0.28, -12.254], [-6.306, 0.144, -12.153], [-5.367, -2.248, -12.154], [-6.013, -5.019, -12.09], [-1.574, 0.898, -10.506], [-3.139, 3.567, -10.452], [-6.203, -1.765, -10.423], [-3.087, -1.805, -10.398], [-4.639, 0.78, -10.384], [-1.47, 6.3, -10.374], [-6.13, 3.586, -10.364], [-3.142, 1.762, -9.818], [-1.62, 4.5, -9.805], [-1.529, -0.905, -9.803], [-6.179, -3.534, -9.742], [-6.088, 1.79, -9.723], [-4.618, -0.931, -9.702], [-4.62, 4.445, -9.697], [-3.081, 1.773, -7.905], [-1.542, 4.448, -7.904], [-1.538, -0.878, -7.896], [-6.166, -3.555, -7.87], [-6.133, 1.781, -7.842], [-4.623, -0.911, -7.836], [-4.612, 4.441, -7.834], [-1.553, 2.668, -7.254], [-3.076, -0.0, -7.245], [-7.691, 2.658, -7.24], [-6.157, -0.002, -7.234], [-3.073, 5.34, -7.238], [-4.602, 2.66, -7.219], [-4.62, -2.675, -7.211], [-4.619, -2.671, -5.332], [-6.158, -0.003, -5.345], [-3.076, 0.0, -5.352], [-4.609, 2.662, -5.336], [-0.002, 0.0, -5.349], [-1.544, 2.667, -5.358], [-3.075, 5.334, -5.349], [-6.16, -3.554, -4.718], [-1.54, 4.441, -4.718], [-4.616, -0.888, -4.718], [-6.154, 1.775, -4.718], [-1.538, -0.886, -4.718], [-3.075, 1.774, -4.716], [-4.612, 4.44, -4.715], [-6.153, -3.553, -2.831], [-1.538, 4.441, -2.831], [-4.615, -0.888, -2.831], [-6.153, 1.776, -2.831], [-1.538, -0.888, -2.831], [-3.077, 1.776, -2.831], [-4.615, 4.441, -2.831], [-1.538, 0.888, -2.204], [-3.077, 3.553, -2.204], [-6.153, -1.776, -2.204], [-1.538, 6.217, -2.204], [-3.077, -1.776, -2.204], [-4.615, 0.888, -2.204], [-6.153, 3.553, -2.204], [-1.538, 0.888, -0.317], [-3.077, 3.553, -0.317], [-6.153, -1.776, -0.317], [-1.538, 6.217, -0.317], [-3.077, -1.776, -0.317], [-4.615, 0.888, -0.317], [-6.153, 3.553, -0.317], [-4.615, -2.664, 0.314], [-6.153, 0.0, 0.314], [-3.077, 0.0, 0.314], [-4.615, 2.664, 0.314], [0.0, 0.0, 0.314], [-1.538, 2.664, 0.314], [-3.077, 5.329, 0.314], [-4.615, -2.664, 2.206], [-6.153, 0.0, 2.206], [-3.077, 0.0, 2.206], [-4.615, 2.664, 2.206], [0.0, 0.0, 2.206], [-1.538, 2.664, 2.206], [-3.077, 5.329, 2.206], [-1.538, 0.888, 2.831], [-3.077, 3.553, 2.831], [-6.153, -1.776, 2.831], [-1.538, 6.217, 2.831], [-3.077, -1.776, 2.831], [-4.615, 0.888, 2.831], [-6.153, 3.553, 2.831], [-1.536, 0.881, 4.72], [-3.072, 3.552, 4.722], [-6.152, -1.775, 4.731], [-1.546, 6.214, 4.724], [-3.077, -1.769, 4.723], [-4.614, 0.892, 4.723], [-6.152, 3.554, 4.72], [-6.156, -3.558, 5.342], [-1.54, 4.441, 5.356], [-4.613, -0.88, 5.352], [-6.163, 1.773, 5.336], [-1.541, -0.89, 5.361], [-3.066, 1.772, 5.342], [-4.61, 4.449, 5.333], [-4.611, 4.455, 7.216], [-6.17, 1.77, 7.222], [-6.159, -3.562, 7.228], [-3.055, 1.773, 7.233], [-4.612, -0.874, 7.256], [-1.543, 4.446, 7.262], [-1.54, -0.891, 7.28], [-4.617, 2.662, 7.772], [-4.631, -2.669, 7.832], [-6.16, 0.005, 7.876], [-3.07, 0.013, 7.893], [-1.517, 2.669, 7.886], [-7.688, 2.668, 7.893], [-3.081, 5.323, 7.9], [-4.614, 2.662, 9.604], [-4.659, -2.686, 9.699], [-1.489, 2.684, 9.795], [-6.148, 0.005, 9.806], [-7.67, 2.655, 9.819], [-3.069, 0.021, 9.845], [-3.08, 5.324, 9.852], [-4.694, 4.39, 10.275], [-3.092, 1.886, 10.336], [-4.615, -0.929, 10.352], [-6.088, 1.796, 10.363], [-1.513, -0.882, 10.46], [-1.518, 4.436, 10.502], [-6.133, -3.568, 10.552], [-3.501, 4.804, 12.543], [-2.948, 0.487, 12.566], [-5.248, 2.264, 12.574], [-4.46, -1.749, 12.632], [-2.289, 7.068, 13.265], [-1.717, 2.872, 13.45], [-5.612, -3.938, 13.64], [-6.428, -0.078, 13.69], [-4.247, 2.464, 15.125], [-3.422, -1.496, 15.183], [-1.933, 0.857, 15.288], [-2.715, 4.839, 15.31], [-5.436, 0.169, 16.252], [-4.658, -3.82, 16.243], [-0.773, 3.144, 16.394], [-1.543, 7.137, 16.405], [-2.899, 0.66, 17.87], [-3.663, 4.66, 17.879], [-4.389, -1.704, 17.97], [-5.158, 2.301, 17.942], [-1.693, 2.961, 18.973], [-2.478, 6.964, 18.985], [-6.365, 0.005, 19.045], [-5.584, -4.013, 19.076], [-3.463, -1.527, 20.55], [-4.23, 2.486, 20.529], [-1.975, 0.843, 20.689], [-2.724, 4.838, 20.683], [-5.412, 0.178, 21.587], [-4.624, -3.82, 21.661], [-0.752, 3.133, 21.771], [-1.56, 7.148, 21.825], [-2.962, 0.642, 23.285], [-3.663, 4.691, 23.298], [-4.336, -1.712, 23.681], [-5.09, 2.37, 23.465]]}, "structure_relaxed_in_r2scan": {"lattice_angstrom": [[-1.538, 7.993, 0.0], [-6.153, -5.329, 0.0], [0.21, -1.737, 39.14]], "species": ["Zr", "Ge", "Zr", "Ge", "Ge", "Ge", "Zr", "Zr", "Zr", "Zr", "Si", "Zr", "C", "C", "C", "C", "C", "C", "C", "Si", "Si", "Si", "Si", "Si", "Si", "Si", "C", "C", "C", "C", "C", "C", "C", "Si", "Si", "Si", "Si", "Si", "Si", "Si", "C", "C", "C", "C", "C", "C", "C", "Si", "Si", "Si", "Si", "Si", "Si", "Si", "C", "C", "C", "C", "C", "C", "C", "Si", "Si", "Si", "Si", "Si", "Si", "Si", "C", "C", "C", "C", "C", "C", "C", "Si", "Si", "Si", "Si", "Si", "Si", "Si", "C", "C", "C", "C", "C", "C", "C", "Si", "Si", "Si", "Si", "Si", "Si", "Si", "C", "C", "C", "C", "C", "C", "C", "Si", "Si", "Si", "Si", "Si", "Si", "Si", "C", "C", "C", "C", "C", "C", "C", "Si", "Si", "Si", "Si", "Si", "Si", "Si", "C", "C", "C", "C", "C", "C", "C", "Si", "Si", "Si", "Si", "Si", "Si", "Si", "Zr", "Zr", "Ge", "Ge", "Ge", "Ge", "Zr", "Zr", "Zr", "Zr", "Ge", "Ge", "Ge", "Ge", "Zr", "Zr", "Zr", "Zr", "Ge", "Ge", "Ge", "Ge", "Zr", "Zr", "Zr", "Zr", "Ge", "Ge", "Ge", "Ge", "Zr", "Zr", "Zr", "Zr", "Ge", "Ge"], "cartesian_positions_angstrom": [[-6.699, 1.797, -14.918], [-1.851, 4.573, -14.723], [-5.75, -2.283, -14.746], [-1.257, 0.766, -14.516], [-4.522, 1.842, -13.319], [-2.706, 6.27, -13.247], [-4.586, 4.451, -12.457], [-1.981, 2.681, -12.356], [-3.181, -0.258, -12.228], [-6.345, 0.127, -12.186], [-5.39, -2.279, -12.171], [-6.012, -5.018, -12.095], [-1.574, 0.906, -10.484], [-3.14, 3.566, -10.452], [-6.17, -1.773, -10.413], [-3.092, -1.8, -10.39], [-4.638, 0.794, -10.381], [-1.481, 6.289, -10.378], [-6.136, 3.576, -10.355], [-3.142, 1.77, -9.812], [-1.612, 4.492, -9.814], [-1.529, -0.903, -9.81], [-6.18, -3.536, -9.741], [-6.099, 1.777, -9.727], [-4.616, -0.916, -9.7], [-4.625, 4.449, -9.708], [-3.081, 1.772, -7.898], [-1.54, 4.443, -7.904], [-1.536, -0.881, -7.896], [-6.165, -3.556, -7.868], [-6.133, 1.778, -7.842], [-4.619, -0.91, -7.832], [-4.61, 4.44, -7.84], [-1.552, 2.666, -7.254], [-3.072, -0.001, -7.245], [-7.69, 2.657, -7.242], [-6.155, -0.003, -7.235], [-3.072, 5.338, -7.244], [-4.604, 2.659, -7.222], [-4.616, -2.676, -7.217], [-4.617, -2.673, -5.334], [-6.157, -0.004, -5.343], [-3.075, -0.0, -5.349], [-4.608, 2.662, -5.336], [-0.0, -0.001, -5.348], [-1.542, 2.667, -5.355], [-3.073, 5.332, -5.349], [-6.157, -3.555, -4.718], [-1.539, 4.44, -4.718], [-4.615, -0.89, -4.719], [-6.153, 1.775, -4.718], [-1.538, -0.887, -4.719], [-3.074, 1.774, -4.716], [-4.611, 4.438, -4.716], [-6.153, -3.553, -2.831], [-1.538, 4.441, -2.831], [-4.615, -0.888, -2.831], [-6.153, 1.776, -2.831], [-1.538, -0.888, -2.831], [-3.077, 1.776, -2.831], [-4.615, 4.441, -2.831], [-1.538, 0.888, -2.204], [-3.077, 3.553, -2.204], [-6.153, -1.776, -2.204], [-1.538, 6.217, -2.204], [-3.077, -1.776, -2.204], [-4.615, 0.888, -2.204], [-6.153, 3.553, -2.204], [-1.538, 0.888, -0.317], [-3.077, 3.553, -0.317], [-6.153, -1.776, -0.317], [-1.538, 6.217, -0.317], [-3.077, -1.776, -0.317], [-4.615, 0.888, -0.317], [-6.153, 3.553, -0.317], [-4.615, -2.664, 0.314], [-6.153, 0.0, 0.314], [-3.077, 0.0, 0.314], [-4.615, 2.664, 0.314], [0.0, 0.0, 0.314], [-1.538, 2.664, 0.314], [-3.077, 5.329, 0.314], [-4.615, -2.664, 2.206], [-6.153, 0.0, 2.206], [-3.077, 0.0, 2.206], [-4.615, 2.664, 2.206], [0.0, 0.0, 2.206], [-1.538, 2.664, 2.206], [-3.077, 5.329, 2.206], [-1.538, 0.888, 2.831], [-3.077, 3.553, 2.831], [-6.153, -1.776, 2.831], [-1.538, 6.217, 2.831], [-3.077, -1.776, 2.831], [-4.615, 0.888, 2.831], [-6.153, 3.553, 2.831], [-1.539, 0.881, 4.714], [-3.077, 3.551, 4.717], [-6.156, -1.777, 4.728], [-1.548, 6.212, 4.718], [-3.081, -1.77, 4.718], [-4.619, 0.89, 4.719], [-6.157, 3.552, 4.715], [-6.16, -3.56, 5.346], [-1.544, 4.44, 5.355], [-4.618, -0.882, 5.352], [-6.167, 1.772, 5.337], [-1.544, -0.891, 5.356], [-3.07, 1.772, 5.339], [-4.616, 4.447, 5.329], [-4.621, 4.45, 7.204], [-6.174, 1.768, 7.217], [-6.165, -3.568, 7.23], [-3.062, 1.774, 7.223], [-4.62, -0.882, 7.252], [-1.546, 4.444, 7.256], [-1.547, -0.893, 7.267], [-4.623, 2.661, 7.776], [-4.638, -2.678, 7.842], [-6.162, 0.004, 7.885], [-3.079, 0.012, 7.883], [-1.524, 2.668, 7.888], [-7.695, 2.66, 7.898], [-3.091, 5.318, 7.884], [-4.636, 2.668, 9.605], [-4.671, -2.686, 9.71], [-1.51, 2.683, 9.788], [-6.149, 0.006, 9.814], [-7.688, 2.64, 9.823], [-3.083, 0.029, 9.822], [-3.107, 5.316, 9.817], [-4.717, 4.39, 10.286], [-3.114, 1.901, 10.347], [-4.62, -0.934, 10.364], [-6.098, 1.798, 10.381], [-1.546, -0.901, 10.421], [-1.533, 4.442, 10.474], [-6.163, -3.577, 10.58], [-3.477, 4.834, 12.526], [-2.881, 0.532, 12.588], [-5.19, 2.304, 12.587], [-4.411, -1.707, 12.654], [-2.29, 7.073, 13.484], [-1.695, 2.936, 13.46], [-5.598, -3.889, 13.658], [-6.36, -0.01, 13.772], [-4.237, 2.456, 15.166], [-3.375, -1.498, 15.173], [-1.917, 0.88, 15.32], [-2.691, 4.817, 15.329], [-5.383, 0.174, 16.308], [-4.631, -3.81, 16.242], [-0.748, 3.149, 16.416], [-1.52, 7.14, 16.423], [-2.888, 0.67, 17.924], [-3.644, 4.666, 17.922], [-4.38, -1.697, 18.0], [-5.152, 2.316, 17.992], [-1.68, 2.967, 18.984], [-2.459, 6.968, 19.007], [-6.353, -0.001, 19.059], [-5.586, -4.004, 19.077], [-3.438, -1.535, 20.573], [-4.198, 2.466, 20.556], [-1.951, 0.822, 20.711], [-2.695, 4.827, 20.697], [-5.392, 0.163, 21.603], [-4.597, -3.848, 21.645], [-0.722, 3.108, 21.776], [-1.54, 7.135, 21.848], [-2.921, 0.671, 23.309], [-3.656, 4.669, 23.28], [-4.338, -1.719, 23.49], [-5.098, 2.358, 23.481]]}}], "notes_on_the_results": {"notes": ["the search could add or remove atoms at the chemical potentials given, as if from a reservoir, and the interface energy includes what that gained; had the two crystals been their only source, with pure elements left over, the same cells would give 2.47 J/m², or less if those elements reacted in turn"]}, "run_times": ["structure search with the learned potential PET-MAD, 2 runs (174 to 187 atoms): 678 to 869 s each on 16 vCPUs (AMD EPYC, Intel Xeon).", "r²SCAN relaxation in our DFT code, 2 runs (174 to 187 atoms): 156 to 356 s each on 16 vCPUs (AMD EPYC, Intel Xeon).", "r²SCAN single point in our DFT code (187 atoms): 313 s on 16 vCPUs (AMD EPYC).", "r²SCAN single point in our DFT code (174 atoms): 114 s on 16 vCPUs (AMD EPYC)."]}